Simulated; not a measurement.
{"material": "Pnma NiGe(101) on Fm-3m NiSi₂(111)", "family": "joints between two conductors", "design": {"substrate": "NiSi2", "film": "NiGe", "fit": 1}, "method": "One abrupt interface between two stoichiometric slabs in vacuum, at 0 K, with the film strained to the substrate. Indices are on the axes of each space group's standard setting. Each crystal was relaxed beforehand in r²SCAN+rVV10 in VASP. The learned potential PET-MAD ranked its faces and endings, and with D3 chose the arrangement, and but for magnetic metals and some other magnets set the film's thinning and inner displacements and each slab's far face, which DFT holds as they are. r²SCAN+rVV10 in our DFT code (PAW, 480 eV, dipole correction) relaxed up to 6 Å on each side of the interface, and the same atoms of each slab alone, for up to three pairs of endings. The values are those of the pair with the highest work of separation less the cost of its two cuts, which is the potential's less what the bare slabs gain in DFT.", "check_against_measurements": {"summary": "The works were compared with published values for 30 pairs. The 6 pairs of solid elements, whose values rest on estimated surface energies, were 0.27 J/m² off (root mean square), but the 24 of a metal on a carbide, nitride or boride, mostly measured as liquid drops and then raised by 28% (the median by which the solid metals' calculated surface energies exceed their liquids' measured surface tensions), were 1.3 J/m² too high on average, and their differences hardly beat predicting none (1.15 against 1.26 J/m²). The work functions of 41 faces, nearly all of elements, were 0.31 eV off, and 0.11 eV too low on average. Works between other compounds, and the distance, are unchecked. About a fifth of the library was added after this comparison: most of its magnets, ordered alloys and semimetals, every crystal of over 24 atoms, and those with Pr, Nd or a noble gas.", "properties": {"work of separation": {"bar": "missed, with an error in a change of 1.18 J/m², against a bar of 0.45 and 1.44 for predicting no change", "least_change_taken_as_resolved": "1.45 J/m²"}, "contact potential": {"bar": "missed, with an error in a change of 0.41 eV, against a bar of 0.30 and 0.82 for predicting no change", "least_change_taken_as_resolved": "0.45 eV"}}}, "warnings": ["Nothing tests how far the two crystals would react in time, or whether this interface could be grown. Other faces, endings or oxygen contents can give very different values."], "substrate": {"formula": "NiSi2", "space_group": "Fm-3m", "lattice_lengths_A": [5.375, 5.375, 5.375], "face": "(111)", "cells_in_the_ending": 1, "outer_planes_before_relaxing": "Si, Ni at 0.8 Å, Si at 1.6 Å", "on_the_relaxed_bare_face": "each element's outermost atom lies at a depth of 0.0 Å for Si and 0.7 Å for Ni", "bare_work_function_eV": 4.65}, "film": {"formula": "NiGe", "space_group": "Pnma", "lattice_lengths_A": [5.315, 3.426, 5.777], "face": "(101)", "cells_in_the_ending": 1, "outer_planes_before_relaxing": "Ni₂Ge, Ge at 0.8 Å, Ge at 1.6 Å, Ni₂Ge at 2.4 Å", "on_the_relaxed_bare_face": "each element's outermost atom lies at a depth of 0.0 Å for Ge and 0.4 Å for Ni", "note": "The lattice lengths are the unstrained crystal's, and the bare levels the strained film's.", "bare_work_function_eV": 4.74}, "fit": "2 cells of NiGe(101) on 4 of NiSi₂(111), with [010] along [1-21], in 50.0 Å² and 96 atoms; the film is strained by −3.2% and −3.9% in the plane and +2.8% along its normal", "values": {"work_of_separation_J_per_m2": 2.55, "shortest_distance_across_A": 2.2, "contact_potential_eV": 0.09}, "standard_errors": {}, "definitions": {"work_of_separation_J_per_m2": "The energy to part the interface into two relaxed slabs, with the film still strained.", "shortest_distance_across_A": "The shortest distance between an atom of the substrate and one of the film.", "contact_potential_eV": "The film's work function less the substrate's, on the bare faces that join."}, "search": ["the learned potential PET-MAD, with D3's dispersion, relaxed 32 placings of 2 pairs of endings, and has a work of separation of 2.86 J/m² for this one", "NiSi₂ ends, before relaxing and in one cell of its face, in Si, Ni at 0.8 Å, Si at 1.6 Å", "NiGe ends, before relaxing and in one cell of its face, in Ni₂Ge, Ge at 0.8 Å, Ge at 1.6 Å, Ni₂Ge at 2.4 Å"], "other_endings": ["in the same DFT with NiGe ending in Ge, Ni₂Ge at 0.8 Å, Ni₂Ge at 2.3 Å, which ranks 0.26 J/m² behind: contact potential +0.26 eV and work of separation 2.05 J/m², with a bare work function of 4.90 eV for NiGe and Ni–Si nearest across (its joined cell's furthest atom, of Ni, moved 0.47 Å)"], "bonding": "shortest distance across 2.20 Å (Ni–Si, the film's atom first); contacts within 1.17 times their covalent radii and 0.7 Å of both atoms' shortest: Ni–Si 12.0 per nm² at 2.20–2.43 Å, Ge–Si 2.0 per nm² at 2.54 Å, Ni–Ni 6.0 per nm² at 2.57–2.77 Å, Ge–Ni 2.0 per nm² at 2.69 Å", "structure": {"cell_A": [[0.0, 6.582, 0.0], [-7.601, 0.0, 0.0], [0.0, 0.0, 38.4]], "symbols": "Si Ni Si Si Ni Si Si Ni Si Si Ni Si Si Ni Si Si Ni Si Si Ni Si Si Ni Si Si Ni Si Si Ni Si Si Ni Si Si Ni Si Si Ni Si Si Ni Si Si Ni Si Si Ni Si Ni Ni Ge Ge Ge Ge Ni Ni Ni Ni Ge Ge Ge Ge Ni Ni Ni Ni Ge Ge Ge Ge Ni Ni Ni Ni Ge Ge Ge Ge Ni Ni Ni Ni Ge Ge Ge Ge Ni Ni Ni Ni Ge Ge Ge Ge Ni Ni", "substrate_atoms": 48, "positions_from_the_learned_potential_A": [[-3.8, 2.2, 7.65], [-3.8, 0.0, 8.41], [-1.9, 1.1, 9.13], [-3.8, 0.0, 10.7], [-1.9, 1.1, 11.5], [-3.8, 2.2, 12.25], [-1.9, 1.1, 13.81], [-3.8, 2.18, 14.59], [-3.79, 6.57, 15.36], [-3.8, 2.17, 16.95], [-3.77, 6.52, 17.64], [-1.96, 1.07, 18.51], [-5.7, 5.49, 7.65], [-5.7, 3.3, 8.41], [-3.8, 4.39, 9.13], [-5.7, 3.29, 10.7], [-3.8, 4.39, 11.5], [-5.7, 5.49, 12.25], [-3.8, 4.38, 13.8], [-5.7, 5.5, 14.56], [-5.69, 3.31, 15.34], [-5.69, 5.53, 16.9], [-5.66, 3.37, 17.62], [-3.8, 4.35, 18.7], [-0.0, 2.2, 7.65], [-0.0, 0.0, 8.41], [-5.7, 1.1, 9.13], [-0.0, 0.0, 10.7], [-5.7, 1.1, 11.5], [-0.0, 2.2, 12.25], [-5.7, 1.11, 13.8], [-0.0, 2.21, 14.57], [-0.01, 0.0, 15.28], [-7.58, 2.21, 16.9], [-0.04, 0.04, 17.5], [-5.7, 1.1, 18.32], [-1.9, 5.49, 7.65], [-1.9, 3.3, 8.41], [-0.0, 4.39, 9.13], [-1.9, 3.29, 10.7], [-0.0, 4.39, 11.5], [-1.9, 5.49, 12.25], [-7.6, 4.39, 13.8], [-1.9, 5.47, 14.55], [-1.91, 3.29, 15.36], [-1.92, 5.45, 16.89], [-1.9, 3.27, 17.65], [-7.59, 4.41, 18.26], [-5.62, 4.39, 30.54], [-1.86, 2.74, 30.48], [-0.25, 4.39, 30.75], [-3.41, 4.39, 29.94], [-5.41, 2.74, 28.98], [-0.9, 2.74, 28.38], [-6.91, 4.39, 28.13], [-3.17, 2.74, 28.1], [-1.53, 4.39, 26.68], [-5.41, 2.74, 26.63], [-3.78, 4.39, 26.49], [-6.92, 4.39, 25.81], [-1.35, 2.74, 25.0], [-4.46, 2.74, 24.31], [-2.83, 4.38, 24.15], [-6.72, 2.78, 24.13], [-5.06, 4.39, 22.65], [-1.36, 2.76, 22.66], [-7.32, 4.41, 22.43], [-2.82, 4.43, 21.8], [-4.75, 2.72, 20.94], [-0.38, 2.68, 20.44], [-6.33, 4.23, 20.13], [-2.58, 2.82, 20.05], [-5.62, 1.1, 30.54], [-1.86, 6.04, 30.48], [-0.25, 1.1, 30.75], [-3.41, 1.1, 29.94], [-5.41, 6.03, 28.98], [-0.9, 6.03, 28.38], [-6.91, 1.1, 28.13], [-3.17, 6.03, 28.1], [-1.53, 1.1, 26.68], [-5.41, 6.04, 26.63], [-3.78, 1.1, 26.49], [-6.92, 1.1, 25.81], [-1.35, 6.03, 25.0], [-4.45, 6.03, 24.32], [-2.84, 1.1, 24.13], [-6.71, 6.0, 24.13], [-5.05, 1.07, 22.69], [-1.35, 6.04, 22.67], [-7.33, 1.09, 22.56], [-2.83, 1.09, 21.76], [-4.91, 5.99, 20.85], [-0.34, 6.11, 20.11], [-6.32, 1.14, 20.42], [-2.71, 6.04, 20.05]], "relaxed_positions_A": [[-3.8, 2.2, 7.65], [-3.8, 0.0, 8.41], [-1.9, 1.1, 9.13], [-3.8, 0.0, 10.7], [-1.9, 1.1, 11.5], [-3.8, 2.2, 12.25], [-1.9, 1.1, 13.83], [-3.8, 2.19, 14.61], [-3.78, 6.57, 15.39], [-3.78, 2.2, 17.0], [-3.76, 6.54, 17.66], [-1.96, 1.09, 18.55], [-5.7, 5.49, 7.65], [-5.7, 3.3, 8.41], [-3.8, 4.39, 9.13], [-5.7, 3.29, 10.7], [-3.8, 4.39, 11.5], [-5.7, 5.49, 12.25], [-3.8, 4.38, 13.82], [-5.69, 5.5, 14.56], [-5.69, 3.32, 15.38], [-5.67, 5.54, 16.92], [-5.66, 3.38, 17.65], [-3.79, 4.38, 18.75], [-0.0, 2.2, 7.65], [-0.0, 0.0, 8.41], [-5.7, 1.1, 9.13], [-0.0, 0.0, 10.7], [-5.7, 1.1, 11.5], [-0.0, 2.2, 12.25], [-5.7, 1.11, 13.82], [0.0, 2.22, 14.58], [-0.01, 0.01, 15.31], [-7.58, 2.22, 16.93], [-0.03, 0.05, 17.54], [-5.68, 1.11, 18.35], [-1.9, 5.49, 7.65], [-1.9, 3.3, 8.41], [-0.0, 4.39, 9.13], [-1.9, 3.29, 10.7], [-0.0, 4.39, 11.5], [-1.9, 5.49, 12.25], [-7.59, 4.4, 13.81], [-1.9, 5.47, 14.55], [-1.91, 3.29, 15.41], [-1.92, 5.47, 16.91], [-1.88, 3.28, 17.7], [-7.58, 4.44, 18.31], [-5.65, 4.43, 30.6], [-1.9, 2.78, 30.54], [-0.28, 4.43, 30.81], [-3.44, 4.43, 30.01], [-5.44, 2.78, 29.04], [-0.93, 2.78, 28.44], [-6.94, 4.43, 28.19], [-3.21, 2.78, 28.17], [-1.57, 4.43, 26.75], [-5.45, 2.78, 26.69], [-3.82, 4.43, 26.55], [-6.95, 4.43, 25.88], [-1.37, 2.78, 25.05], [-4.5, 2.78, 24.36], [-2.86, 4.42, 24.2], [-6.74, 2.82, 24.17], [-5.09, 4.44, 22.68], [-1.4, 2.79, 22.71], [-7.36, 4.45, 22.47], [-2.84, 4.48, 21.84], [-4.75, 2.74, 20.98], [-0.41, 2.72, 20.48], [-6.32, 4.25, 20.2], [-2.59, 2.84, 20.12], [-5.65, 1.14, 30.6], [-1.9, 6.08, 30.54], [-0.28, 1.14, 30.81], [-3.44, 1.14, 30.01], [-5.44, 6.07, 29.04], [-0.93, 6.07, 28.44], [-6.94, 1.13, 28.19], [-3.21, 6.07, 28.17], [-1.57, 1.13, 26.75], [-5.45, 6.07, 26.69], [-3.82, 1.14, 26.55], [-6.95, 1.14, 25.88], [-1.38, 6.07, 25.05], [-4.48, 6.06, 24.38], [-2.87, 1.14, 24.18], [-6.73, 6.05, 24.17], [-5.08, 1.08, 22.73], [-1.37, 6.09, 22.73], [-7.36, 1.13, 22.59], [-2.86, 1.11, 21.8], [-4.91, 6.04, 20.85], [-0.35, 6.13, 20.16], [-6.34, 1.19, 20.44], [-2.7, 6.07, 20.1]], "largest_force_eV_per_A": 0.063}, "run_times": ["structure search with the learned potential PET-MAD and D3 (96 atoms): 219 s on 16 vCPUs (Intel Xeon).", "r²SCAN+rVV10 relaxation of a slab in our DFT code, 5 runs (48 to 96 atoms): 66 to 283 s each on 16 vCPUs (Intel Xeon).", "r²SCAN+rVV10 single point of a slab in our DFT code, 5 runs (48 to 96 atoms): 40 to 388 s each on 16 vCPUs (Intel Xeon)."]}